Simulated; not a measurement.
{"formula": "Au3Cd", "space_group": "Pm-3m", "property": "Bader charges", "method": {"name": "r²SCAN, with Bader's analysis of the density", "program": "our DFT code", "known_error": "In our tests on over 100 crystals, our DFT code's and VASP's mean charges of an element differed by 0.01 e in the median, and by about 0.3 e at most, in perchlorates, where our DFT code's match a calculation with all the electrons."}, "notes": ["A Bader charge is not an oxidation state: in a salt it's usually smaller, and in an alloy it also counts how the atoms share the space.", "Our own script averages the atoms' charges, and gives any maximum of the density on a bond between two like atoms of a non-metal or metalloid to those atoms.", "Electrons between the atoms, as in an electride, count as an atom's unless the density has a maximum there.", "The values leave out spin–orbit coupling."], "values": {"mean_charges_e": {"Au": -0.23, "Cd": 0.69}, "mean_basin_volumes_Å3": {"Au": 19.1, "Cd": 14.9}}, "structure": {"cell": {"a": 4.162}, "sites": [["Au", "3c", 0, 0.5, 0.5], ["Cd", "1a", 0, 0, 0]], "relaxed_in": "r²SCAN", "starting_structure": "a calculated one from the Materials Project"}, "ground_state": {"method": "r²SCAN", "program": "our DFT code", "energy_above_hull_meV_per_atom": 0, "magnetic_order": "none"}, "run_times": {"this_property": ["Our DFT code, r²SCAN single point with Bader charges (4 atoms, 2,916 k-points): 9 s on 4 vCPUs (AMD EPYC)."]}}